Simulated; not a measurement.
{"guest": "In", "face": "Ni(100)", "about": "In in place of Ni, from the face inwards. That bears on whether it gathers at the face of a growing film of Ni, or is buried in it.", "method": "Plane-wave PAW DFT in VASP 6.6.1, with its usual datasets at 450 eV. rev-vdW-DF2 made the structures, from the proposals of the learned potential PET-MAD. RPBE, BEEF-vdW and r²SCAN+rVV10 are single points on those, with all lengths scaled to each one's own lattice. The face is an ideal one, in a small cell with no other defect, and energies are electronic unless they say otherwise. The slab is Ni63, 10.4 Å thick with its lowest 18 atoms held, in a cell of 0.55 nm² by 24 Å. Its k-mesh is 3×3 for structures and 5×5 for energies, which are extrapolated from a Gaussian smearing of 0.2 eV, and have a dipole correction. The slab is a ferromagnet in every run, and rev-vdW-DF2's nonlocal term has its form for spin. Against rev-vdW-DF2's, lengths are +1.8% in RPBE, +1.2% in BEEF-vdW, -0.6% in r²SCAN+rVV10. The guest is counted from InH3 less 3/2 H2, in the gas, and the atom that it replaces from ferromagnetic solid Ni.", "search": "One Ni atom was replaced in each of 4 of its planes. At each site, PET-MAD relaxed 32 starts up to 1.5 Å off the site, and DFT the lowest one or two that stayed within 2.4 Å of it and left the other atoms on theirs. Any structure in which whole planes of the film had slid was set aside, even if lower, since these values are for the unfaulted film. The guest may be lower between the atoms, on top of the face, or where a neighbour has filled the site, none of which is sought here, and nor is any barrier.", "known_errors": ["Our check against measurements, mostly quoted ones, had only lone atoms in pure metals, with no halogen and only two on a lattice site. It added the interstitials' zero-point energies. For the deepest H's energy against the enthalpy of solution in the bulk, in 14 cases (H), rev-vdW-DF2 was off by a mean 0.11 eV (24% of their mean size), and by 21% in the changes between them, which met our mark. The first figure is 42% in RPBE, 52% in BEEF-vdW and 23% in r²SCAN+rVV10. For the face's state against the deepest, beside the enthalpy of segregation, in 15 cases (C, S, Si and H), rev-vdW-DF2 was off by a mean 0.29 eV (23% of their mean size), and by 56% in the changes between them, which missed our mark. The first figure is 25% in RPBE, 25% in BEEF-vdW and 30% in r²SCAN+rVV10. Those on a lattice site were off by 0.70 eV (50%) and 0.75 eV (79%), against measurements that we had marked beforehand as weak.", "In random samples, the differences between a case's states and tops moved by a mean 0.01 eV (1% of their mean size) and at most 0.10 eV, in 174 cases, with two more k-points each way in rev-vdW-DF2. Lone atoms' formation energies then moved by a mean 0.01 eV (1% of their mean size) and at most 0.14 eV, in 171 cases. The Bader charges' grid wasn't tested.", "Our DFT code, a second code with its own datasets, differed on the energies between states and tops by a mean 0.02 eV (1% of their mean size) and at most 0.14 eV, in 122 cases, and in r²SCAN+rVV10 by a mean 0.02 eV (1% of their mean size) and at most 0.15 eV, in 122 cases. It didn't repeat the formation energies.", "On lattice sites, a larger slab moved those differences in rev-vdW-DF2 by a mean 0.11 eV (13% of their mean size) and at most 0.53 eV, in 18 cases, and the formation energies by a mean 0.09 eV (5% of their mean size) and at most 0.59 eV, in 20 cases.", "Between the atoms, a larger slab moved those differences in rev-vdW-DF2 by a mean 0.08 eV (4% of their mean size) and at most 0.37 eV, in 9 cases, and the formation energies by a mean 0.05 eV (4% of their mean size) and at most 0.20 eV, in 9 cases.", "With three times the starts, on the same potential, 1 of 119 states and 1 of 15 tops were new or over 0.05 eV lower."], "sites": [{"site_under_the_outermost_atoms_Å": 0.0, "the_guest_lies": "in the site", "formation_energy_eV": {"rev-vdW-DF2": -3.54, "RPBE": -2.94, "BEEF-vdW": -3.29, "r²SCAN+rVV10": -3.56, "range": "0.62 eV, 19% of their mean size", "signs": "agree"}, "energy_over_that_at_5.2_Å_eV": {"rev-vdW-DF2": -1.7, "RPBE": -1.55, "BEEF-vdW": -1.56, "r²SCAN+rVV10": -1.9, "range": "0.35 eV, 21% of their mean size", "signs": "agree"}, "in_rev-vdW-DF2": {"move_off_the_site_Å": 0.62, "height_over_the_clean_face's_outermost_atoms_Å": 0.62, "nearest_neighbours_Å": {"Ni": [2.59, 2.59, 2.59, 2.6, 2.88, 2.88, 2.89, 2.89]}, "bader_charge_e": 0.41, "largest_move_of_a_film_atom_Å": 0.05, "change_of_the_cell's_moment_μB": -1.8, "it_and_its_neighbours_Å": "In 0.00 0.00 0.62; Ni 2.52 0.00 -0.01; Ni 0.00 2.52 -0.01; Ni 0.00 -2.52 -0.01; Ni -2.52 0.00 -0.01; Ni 1.23 1.23 -1.68; Ni 1.23 -1.23 -1.68; Ni -1.23 1.23 -1.68; Ni -1.23 -1.23 -1.68"}}, {"site_under_the_outermost_atoms_Å": 1.7, "the_guest_lies": "in the site", "formation_energy_eV": {"rev-vdW-DF2": -1.75, "RPBE": -1.3, "BEEF-vdW": -1.66, "r²SCAN+rVV10": -1.54, "range": "0.45 eV, 29% of their mean size", "signs": "agree"}, "energy_over_that_at_5.2_Å_eV": {"rev-vdW-DF2": 0.09, "RPBE": 0.1, "BEEF-vdW": 0.07, "r²SCAN+rVV10": 0.13, "range": "0.06 eV, of values near zero", "signs": "agree"}, "in_rev-vdW-DF2": {"move_off_the_site_Å": 0.09, "height_over_the_clean_face's_outermost_atoms_Å": -1.61, "nearest_neighbours_Å": {"Ni": [2.52, 2.52, 2.52, 2.52, 2.56, 2.56, 2.56, 2.56, 2.59, 2.59, 2.59, 2.59]}, "bader_charge_e": 0.52, "largest_move_of_a_film_atom_Å": 0.2, "change_of_the_cell's_moment_μB": -2.4, "it_and_its_neighbours_Å": "In 0.00 0.00 -1.61; Ni 0.00 -2.52 -1.64; Ni -2.52 0.00 -1.64; Ni 2.52 0.00 -1.64; Ni 0.00 2.52 -1.64; Ni -1.30 -1.30 0.17; Ni 1.30 -1.30 0.17; Ni 1.30 1.30 0.17; Ni -1.30 1.30 0.17; Ni -1.27 -1.27 -3.48; Ni 1.27 -1.27 -3.48; Ni -1.27 1.27 -3.48; Ni 1.27 1.27 -3.48"}}, {"site_under_the_outermost_atoms_Å": 3.4, "the_guest_lies": "in the site", "formation_energy_eV": {"rev-vdW-DF2": -1.83, "RPBE": -1.39, "BEEF-vdW": -1.72, "r²SCAN+rVV10": -1.67, "range": "0.44 eV, 27% of their mean size", "signs": "agree"}, "energy_over_that_at_5.2_Å_eV": {"rev-vdW-DF2": 0.01, "RPBE": 0.01, "BEEF-vdW": 0.01, "r²SCAN+rVV10": -0.01, "range": "0.02 eV, of values near zero", "signs": "too near zero to tell"}, "in_rev-vdW-DF2": {"move_off_the_site_Å": 0.06, "height_over_the_clean_face's_outermost_atoms_Å": -3.39, "nearest_neighbours_Å": {"Ni": [2.53, 2.53, 2.53, 2.53, 2.57, 2.57, 2.57, 2.57, 2.58, 2.58, 2.58, 2.58]}, "bader_charge_e": 0.49, "largest_move_of_a_film_atom_Å": 0.16, "change_of_the_cell's_moment_μB": -2.2, "it_and_its_neighbours_Å": "In 0.00 0.00 -3.39; Ni 0.00 -2.53 -3.39; Ni -2.53 0.00 -3.39; Ni 2.53 0.00 -3.39; Ni 0.00 2.53 -3.39; Ni -1.27 -1.27 -5.23; Ni 1.27 -1.27 -5.23; Ni -1.27 1.27 -5.23; Ni 1.27 1.27 -5.23; Ni 1.27 -1.27 -1.54; Ni -1.27 -1.27 -1.54; Ni -1.27 1.27 -1.54; Ni 1.27 1.27 -1.54"}}, {"site_under_the_outermost_atoms_Å": 5.2, "the_guest_lies": "in the site", "formation_energy_eV": {"rev-vdW-DF2": -1.84, "RPBE": -1.39, "BEEF-vdW": -1.73, "r²SCAN+rVV10": -1.66, "range": "0.45 eV, 27% of their mean size", "signs": "agree"}, "in_rev-vdW-DF2": {"move_off_the_site_Å": 0.07, "height_over_the_clean_face's_outermost_atoms_Å": -5.13, "nearest_neighbours_Å": {"Ni": [2.53, 2.53, 2.53, 2.53, 2.57, 2.57, 2.57, 2.57, 2.57, 2.57, 2.57, 2.57]}, "bader_charge_e": 0.5, "largest_move_of_a_film_atom_Å": 0.16, "change_of_the_cell's_moment_μB": -2.2, "it_and_its_neighbours_Å": "In 0.00 0.00 -5.13; Ni 0.00 -2.53 -5.14; Ni 2.53 0.00 -5.14; Ni -2.53 0.00 -5.14; Ni 0.00 2.53 -5.14; Ni 1.28 -1.28 -3.31; Ni -1.28 -1.28 -3.31; Ni 1.28 1.28 -3.31; Ni -1.28 1.28 -3.31; Ni 1.27 -1.27 -6.97; Ni -1.27 -1.27 -6.97; Ni 1.27 1.27 -6.97; Ni -1.27 1.27 -6.97"}}], "run_times": ["rev-vdW-DF2 single points on a crystal at several volumes in VASP (1 atoms): 356 s on 16 vCPUs (AMD EPYC).", "RPBE single points on a crystal at several volumes in VASP (1 atoms): 41 s on 16 vCPUs (AMD EPYC).", "BEEF-vdW single points on a crystal at several volumes in VASP (1 atoms): 380 s on 16 vCPUs (AMD EPYC).", "r²SCAN+rVV10 single points on a crystal at several volumes in VASP (1 atoms): 106 s on 16 vCPUs (AMD EPYC).", "a search with the learned potential PET-MAD, 5 runs (63 atoms): 55 to 85 s each on 16 vCPUs (AMD EPYC, Intel Xeon).", "rev-vdW-DF2 relaxation of a slab in VASP, with the learned potential PET-MAD choosing the steps, 7 runs (63 atoms): 2,654 to 3,788 s each on 16 vCPUs (AMD EPYC, Intel Xeon).", "rev-vdW-DF2 single point on a slab in VASP, with Bader's charges by critic2, 5 runs (63 atoms): 2,924 to 5,956 s each on 16 vCPUs (AMD EPYC, Intel Xeon).", "RPBE, BEEF-vdW and r²SCAN+rVV10 single points on a slab in VASP, 5 runs (63 atoms): 12,863 to 15,683 s each on 16 vCPUs (AMD EPYC, Intel Xeon).", "rev-vdW-DF2 relaxation of a molecule, and its single points in four functionals, in VASP, 2 runs (2 to 4 atoms): 132 to 344 s each on 16 vCPUs (AMD EPYC)."]}